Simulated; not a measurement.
{"formula": "ZrFeNi", "space_group": "Imma", "property": "relaxed structure and formation energy", "method": {"name": "r²SCAN", "program": "dft", "known_error": "On magnetic metals in our tests, it missed measured formation enthalpies by 0.08 eV per atom and volumes by 2% on average. Its competing phases and elements may have used any of our builds. Put on one zero, their energies agreed within 0.13 meV per atom in nine of ten, but about one magnetic run in fifty ended in another state."}, "notes": ["A learned potential took the relaxation's first steps, and DFT finished it. No distortion of lower symmetry was looked for, except any that an order of spins or orbitals brings, so the crystal may be unstable against one.", "The hull is built from a list of measured and predicted phases of these elements, in the same method. Most of those were relaxed by a learned potential and then loosely by DFT, which in a few left the potential's cell as it was.", "In our tests the cohesive energies of 22 transition metals missed by 0.4 eV per atom on average, and a compound carries its elements' errors in proportion.", "The states at the Fermi level are averaged over about 0.1 eV.", "The formation energy is relative to ω-Zr (lower in r²SCAN than its usual form), ferromagnetic bcc Fe and ferromagnetic fcc Ni.", "Our list of phases has no other structure of this formula, so none was compared.", "r²SCAN puts the magnetic metals Cr, Fe and Co too low in energy beside many of their compounds, so one that has been made can seem unstable, most of all where that element is among its competing phases. In our tests, the formation energies of CoSb, Co₂P, Zr₂Co, HfCo₂, FeGe, FeSi and Cr₃Si lay about 0.1 to 0.2 eV per atom above measured ones, but those of Pt's alloys with Cr or Fe (CrPt₃, FePt, FePt₃ and Fe₃Pt) lay about as far below.", "r²SCAN can give a metal moments that are too large, or that the real one lacks, and can choose the wrong order."], "caution": "Some of these results are doubtful; see the notes after them.", "structure": {"cell": {"a": 4.886, "b": 5.003, "c": 7.05}, "sites": [["Zr", "4e", 0, 0.25, 0.622], ["Fe", "4c", 0.25, 0.25, 0.25], ["Ni", "4a", 0, 0, 0]], "relaxed_in": "r²SCAN", "before_relaxation": {"source": "a calculated one from the Alexandria database", "space_group": "Imma", "cell": {"a": 4.892, "b": 4.951, "c": 7.062}, "sites": [["Zr", "4e", 0, 0.25, 0.6217], ["Fe", "4c", 0.25, 0.25, 0.25], ["Ni", "4a", 0, 0, 0]]}}, "values": {"formation_energy_eV_per_atom": -0.244, "energy_above_hull_meV_per_atom": 79, "cohesive_energy_eV_per_atom": 5.25, "band_gap_eV": 0.0, "states_at_fermi_level_per_eV_per_atom": 0.91, "unenhanced_sommerfeld_coefficient_mJ_per_K2_per_mol_of_atoms": 2.14, "density_g_per_cm3": 7.93, "volume_Å3_per_atom": 14.36, "magnetic_order": "antiferromagnetic", "kind_of_order_is_decided_in_this_method": true, "net_moment_μB_per_formula_unit": 0.0, "dimensions_of_bonding": 3, "is_polar": false, "nearest_neighbours_Å": {"Fe–Fe": 2.44, "Fe–Ni": 2.48, "Zr–Ni": 2.88}, "neighbours": {"Zr": "6 Ni (4 at 2.88 and 2 at 2.94 Å), 6 Fe (2 at 2.89 and 4 at 2.93 Å) and 4 Zr at 3.04 Å", "Fe": "2 Fe at 2.44 Å, 4 Ni at 2.48 Å and 6 Zr (2 at 2.89 and 4 at 2.93 Å) [icosahedron]", "Ni": "4 Fe at 2.48 Å, 2 Ni at 2.50 Å and 6 Zr (4 at 2.88 and 2 at 2.94 Å) [icosahedron]"}, "lowest_mixture_of_other_formulas": [{"formula": "ZrFe2", "space_group": "Fd-3m", "share_of_atoms": 0.5, "formation_energy_eV_per_atom": -0.199, "structure_is_from": "the Materials Project"}, {"formula": "ZrNi3", "space_group": "P6_3/mmc", "share_of_atoms": 0.333, "formation_energy_eV_per_atom": -0.441, "structure_is_from": "the Materials Project"}, {"formula": "ZrNi", "space_group": "Cmcm", "share_of_atoms": 0.167, "formation_energy_eV_per_atom": -0.456, "structure_is_from": "the Materials Project"}], "energy_above_that_mixture_meV_per_atom": 79}, "notes_on_the_results": {"notes": ["In its magnetic order, a distortion strains the crystal by up to 0.3%, which is averaged out in the structure that is given."]}, "run_times": {"relaxation_and_ground_state": ["The learned potential PET-OMat, first guess at the structure, which DFT may not use (6 atoms): 7 s on 4 vCPUs (Intel Xeon).", "r²SCAN single point (6 atoms, 5×5×5 k-mesh, spin-polarised): 18 s on 4 vCPUs (Intel Xeon).", "r²SCAN relaxation, 3 runs (spin-polarised): from 11 s (6 atoms, 8×8×8 k-mesh, 6 steps) to 24 s (12 atoms, 240 k-points, 5 steps) on 16 vCPUs (AMD EPYC), summing to 46 s.", "r²SCAN single point, 9 runs: from 6 s (6 atoms, 7×7×7 k-mesh, light settings) to 29 s (6 atoms, 10×10×10 k-mesh, spin-polarised) on 4 vCPUs, summing to 2.3 min.", "r²SCAN single point, 9 runs (spin-polarised): from 10 s (12 atoms, 192 k-points, light settings) to 29 s (12 atoms, 500 k-points) on 16 vCPUs, summing to 2.7 min.", "r²SCAN single point with band energies (12 atoms, 500 k-points, bands at 346 k-points, spin-polarised): 57 s on 16 vCPUs (Intel Xeon).", "Together these used 82 vCPU-minutes."]}}